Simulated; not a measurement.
{"formula": "SrGaO2Cl", "space_group": "C2/m", "property": "relaxed structure and formation energy", "method": {"name": "r²SCAN", "program": "dft", "known_error": "On oxides and halides in our tests, it missed measured formation enthalpies by 0.07 eV per atom and volumes by 1% on average. Its competing phases and elements may have used any of our builds. Put on one zero, their energies agreed within 0.13 meV per atom in nine of ten, but about one magnetic run in fifty ended in another state."}, "notes": ["A learned potential took the relaxation's first steps, and DFT finished it. No distortion of lower symmetry was looked for, except any that an order of spins or orbitals brings, so the crystal may be unstable against one.", "The hull is built from a list of measured and predicted phases of these elements, in the same method. Most of those were relaxed by a learned potential and then loosely by DFT, which in a few left the potential's cell as it was.", "A label such as O1 counts that element's sites, in the structure's order.", "Our list of phases has no other structure of this formula, so none was compared.", "The gap in r²SCAN is typically 20 to 30% too narrow, by our tests."], "structure": {"cell": {"a": 9.898, "b": 3.945, "c": 9.346, "beta": 102.5}, "sites": [["Sr", "4i", 0.1047, 0, 0.2875], ["Ga", "4i", 0.361, 0, 0.9983], ["O", "4i", 0.1859, 0, 0.0456], ["O", "4i", 0.4771, 0, 0.8541], ["Cl", "4i", 0.165, 0, 0.6223]], "relaxed_in": "r²SCAN", "before_relaxation": {"source": "a calculated one from the Open Quantum Materials Database", "space_group": "C2/m", "cell": {"a": 10.001, "b": 3.943, "c": 9.19, "beta": 102.69}, "sites": [["Sr", "4i", 0.1064, 0, 0.2927], ["Ga", "4i", 0.3613, 0, 0.9994], ["O", "4i", 0.1868, 0, 0.049], ["O", "4i", 0.4771, 0, 0.8499], ["Cl", "4i", 0.1642, 0, 0.6244]]}}, "values": {"formation_energy_eV_per_atom": -2.554, "energy_above_hull_meV_per_atom": 24, "cohesive_energy_eV_per_atom": 4.88, "band_gap_eV": 4.12, "gap_is_direct": false, "least_direct_gap_eV": 4.52, "density_g_per_cm3": 4.19, "volume_Å3_per_atom": 17.81, "magnetic_order": "none", "dimensions_of_bonding": 3, "is_polar": false, "nearest_neighbours_Å": {"Ga–O": 1.87, "Sr–O": 2.42, "Sr–Cl": 2.97}, "neighbours": {"Sr": "3 O (2 at 2.42 and 1 at 2.56 Å) and 4 Cl (1 at 2.97, 2 at 2.99 and 1 at 3.06 Å)", "Ga": "5 O at 1.87 to 2.05 Å [distorted GaO₅ square pyramid]", "O1": "3 Ga (1 at 1.88 and 2 at 2.05 Å) and 1 Sr at 2.56 Å", "O2": "2 Ga at 1.87 and 1.95 Å (92° apart) and 2 Sr at 2.42 Å", "Cl": "4 Sr (1 at 2.97, 2 at 2.99 and 1 at 3.06 Å)"}, "shortest_distances_of_other_pairs_Å": {"Ga–Ga": 2.75, "Sr–Ga": 3.4, "Sr–Sr": 3.94}, "lowest_mixture_of_other_formulas": [{"formula": "SrGa2O4", "space_group": "P2_1/c", "share_of_atoms": 0.7, "formation_energy_eV_per_atom": -2.46, "structure_is_from": "the Materials Project"}, {"formula": "SrCl2", "space_group": "Fm-3m", "share_of_atoms": 0.3, "formation_energy_eV_per_atom": -2.853, "structure_is_from": "the Materials Project"}], "energy_above_that_mixture_meV_per_atom": 24}, "notes_on_the_results": {"notes": ["Through its 3 O and 4 Cl, Sr shares edges with 5 Sr and 2 Ga, and corners with 4 Sr and 3 Ga. Through its 5 O, Ga shares edges with 2 Sr and 3 Ga, and corners with 3 Sr and 2 Ga (Ga–O–Ga 149°).", "The formation energy is relative to fcc Sr (ferromagnetic in r²SCAN, unlike the real metal; the moments lower that metal by about 8 meV per Sr atom), α-Ga, O₂ molecules and Cl₂ molecules.", "No moments survive from a start with parallel spins.", "The band gap is indirect, from a point near k = (0.04, 0.47, 0.04) to Γ. The least direct gap lies at Γ. Here k is in the reciprocal axes of the conventional cell."]}, "run_times": {"relaxation_and_ground_state": ["The learned potential PET-MAD, first guess at the structure, which DFT may not use (10 atoms): 12 s on 4 vCPUs (AMD EPYC).", "r²SCAN single point, 2 runs (10 atoms): 11 s (48 k-points, spin-polarised) and 16 s (225 k-points) on 4 vCPUs (Intel Xeon).", "r²SCAN relaxation (10 atoms, 48 k-points, 6 steps): 12 s on 4 vCPUs (Intel Xeon).", "r²SCAN single point with band energies, 2 runs (10 atoms, 48 k-points): 6 s (bands at 13 k-points) and 16 s (bands at 113 k-points) on 4 vCPUs (Intel Xeon).", "Together these used 4.9 vCPU-minutes."]}}